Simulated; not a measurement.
{"formula": "Ta8Mn", "space_group": "I4/mmm", "property": "orbital make-up of the electronic states", "method": {"name": "r²SCAN, with Löwdin's projections of the states", "program": "our DFT code", "known_error": "In our tests on 61 crystals, our DFT code and VASP agreed within 0.05 eV on a centre and 1 point on a share nine times in ten, but another choice of orbitals often changes a share by 10 to 60% of itself, and typically moves a centre by 0.1 eV, or by 0.3 for an early metal's d and 0.7 for a metal's p."}, "notes": ["Our DFT code projects the states on free atoms' orbitals, made orthogonal by Löwdin's method, and our own script averages over energy, so counts and shares are approximate.", "A shell's centre is the mean energy of the middle 80% of its filled states, over all its element's atoms, and its marks are the means around their 10% and 90% points. Its count includes its share of the bonds, so a formally empty shell has one too.", "Energies are from the Fermi level, and states are counted down to −12 eV, or −17 for Ta 5d. A shell may have gaps between its marks, so its centre is a mean and needn't be a level. Weight in a distant band can pull a mark far out, and the centre too.", "Densities of states are of both spins, and are converged to about 5%, except beside narrow peaks and in dips. Those at the Fermi level are averaged over about 0.1 eV, so beside a steep edge they take in its tail.", "The rest of the states lies in shells that aren't named, such as most elements' outer s, or in no orbital, as between the atoms. Most metals' empty p shells aren't projected on, so their neighbours' counts and shares take in part of that weight.", "These states are calculated without spin–orbit coupling, which would split Ta 5d.", "The remaining notes are on the crystal's structure and ground state.", "r²SCAN can give a metal moments that are too large, or that the real one lacks, and can choose the wrong order."], "structure": {"cell": {"a": 9.731, "c": 3.324}, "sites": [["Ta", "8h", 0.3359, 0.3359, 0], ["Ta", "8i", 0.3311, 0, 0], ["Mn", "2a", 0, 0, 0]], "relaxed_in": "r²SCAN", "starting_structure": "a calculated one from the Alexandria database"}, "values": {"filled_shells": {"Ta 5d": {"electrons_per_atom": 4.1, "centre_eV": -1.82, "lower_mark_eV": -3.9, "upper_mark_eV": -0.3}, "Mn 3d": {"electrons_per_atom": 5.7, "centre_eV": -2.23, "lower_mark_eV": -3.6, "upper_mark_eV": -0.5}}, "states_at_the_fermi_level_per_eV_per_atom": 1.1, "mean_states_per_eV_per_atom_in_ranges_from_the_fermi_level": {"−1.5 to 0 eV": 1.41, "−0.3 to 0 eV": 1.36, "0 to 0.3 eV": 0.92, "0 to 1.5 eV": 0.65}, "shares_at_the_fermi_level_percent": {"Ta 5d": 73, "Mn 3d": 11, "the rest": 16}, "states_at_the_fermi_level_per_eV_per_atom_of_its_element": {"Ta 5d": 0.9, "Mn 3d": 1.13}}, "ground_state": {"method": "r²SCAN", "program": "our DFT code", "energy_above_hull_meV_per_atom": 62, "magnetic_order": "ferromagnetic"}, "notes_on_the_results": {"notes": ["Within 1.5 eV of the Fermi level the density of states, per eV and atom and averaged over about 0.1 eV, is highest (1.62) at −1.45 eV. It stays above half of that from −1.83 to +0.33 eV, which reaches beyond those 1.5 eV. Within 1.5 eV of the Fermi level it is lowest (0.40) at +1.25 eV."]}, "run_times": {"this_property": ["Our DFT code, r²SCAN single point with density of states (9 atoms, 11×11×11 k-mesh, 21×21×21 k-mesh for the density of states, spin-polarised): 1.8 min on 16 vCPUs (AMD EPYC)."]}}